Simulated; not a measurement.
{"formula": "SrMnPF", "space_group": "P4/nmm", "property": "band gap", "method": {"name": "HSE06, without phonons or spin–orbit coupling", "program": "dft", "known_error": "In our tests on 44 magnetic insulators of 3d metals, HSE06 missed the measured gap, mostly an edge of absorption, by 0.7 eV on average, and was usually too wide."}, "notes": ["The remaining notes are on the crystal's structure and ground state.", "r²SCAN can choose the wrong magnetic order, or give one to a crystal that really has none."], "structure": {"origin_choice": 2, "cell": {"a": 4.038, "c": 8.965}, "sites": [["Sr", "2c", 0.25, 0.25, 0.3419], ["Mn", "2a", 0.75, 0.25, 0], ["P", "2c", 0.25, 0.25, 0.8454], ["F", "2b", 0.75, 0.25, 0.5]], "relaxed_in": "r²SCAN", "starting_structure": "a calculated one from the Materials Project"}, "values": {"band_gap_eV": 1.91, "gap_type": "indirect", "valence_top_at": "Γ", "conduction_bottom_at": "M", "least_direct_gap_eV": 1.99, "least_direct_gap_at": "Γ"}, "ground_state": {"method": "r²SCAN", "program": "dft", "energy_above_hull_meV_per_atom": 0, "band_gap_eV": 1.0, "magnetic_order": "antiferromagnetic"}, "run_times": {"this_property": ["HSE06 single point with band energies (8 atoms, 75 k-points, bands at 6 k-points, spin-polarised): 2.0 min on 16 vCPUs (AMD EPYC)."]}}